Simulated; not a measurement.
{"title": "Ga(C₂H₅)₃(g) → Ga(C₂H₅)₂* + C₂H₅*, at two bonded surface atoms (bare In and bare N) on InN(10-10)", "sort": "dissociative adsorption", "process": "epitaxy on InN from the vapour, or its doping, pretreatment or contamination", "equation": "Ga(C₂H₅)₃(g) → Ga(C₂H₅)₂* + C₂H₅*", "surface": "InN(10-10): the unreconstructed m-plane. It is clean. The site is two bonded surface atoms (In and N), which are bare. In the equation, * marks a group on the surface.", "molecules": ["triethylgallium"], "series": [{"series": "dissociative adsorption, as the crystal changes (reaction: Ga(C₂H₅)₃(g) → Ga(C₂H₅)₂* + C₂H₅*; face: (10-10); cover of the other sites: none; site: two bonded surface atoms)", "what_changes": "the crystal", "here": "InN, at two bonded surface atoms (bare In and bare N)"}, {"series": "dissociative adsorption, as the reaction changes (crystal: InN; face: (10-10); cover of the other sites: none; at two bonded surface atoms (bare In and bare N))", "what_changes": "the reaction", "here": "Ga(C₂H₅)₃(g) → Ga(C₂H₅)₂* + C₂H₅*"}, {"series": "dissociative adsorption, as the face changes (reaction: Ga(C₂H₅)₃(g) → Ga(C₂H₅)₂* + C₂H₅*; crystal: InN; cover of the other sites: none)", "what_changes": "the face", "here": "(10-10), at two bonded surface atoms (bare In and bare N)"}, {"series": "dissociative adsorption, as the site changes (reaction: Ga(C₂H₅)₃(g) → Ga(C₂H₅)₂* + C₂H₅*; crystal: InN; face: (10-10); cover of the other sites: none)", "what_changes": "the site", "here": "at two bonded surface atoms (bare In and bare N)"}], "method": {"slab": "The slab has 6 atomic layers, and was built at the bulk's r²SCAN+rVV10 lattice constants. Its lowest two layers are held, as is the underside's ending of H. The top's reconstruction and cover were chosen, and weren't tested against others. For this record DFT relaxed all but the 48 held atoms of the slab's 112 (In₄₈N₄₈H₁₆), in a periodic cell of 14.15 by 11.41 Å at 90° (1.61 nm²) that is 27.5 Å high.", "dft": "Plane-wave PAW DFT in our DFT code, with a cutoff of 510 eV (around which the plane waves fade out), a 2×2 mesh of k-points shifted from Γ by 0.5 and 0.5 of a step, Gaussian smearing of 0.02 eV and a dipole correction. Each gas is one molecule in a box, at the same cutoff. Structures were converged on r²SCAN+rVV10's own forces, to 0.03 eV/Å unless a doubt says otherwise, by our optimiser, in which a learned potential only chooses the next point. Each energy is then a single point with a search for lower electronic states, magnetic ones included. The values in HSE06-D3(BJ), rev-vdW-DF2 and RPBE are such single points on r²SCAN+rVV10's structures, and not those methods' own minima or saddles. RPBE has no dispersion term, so can put a state that dispersion binds, as it does a large adsorbed molecule, far too high.", "search": "Paths were searched with the potential PET-MAD (PET-MAD-S 1.6, learned from r²SCAN without spin), with D3(BJ) added. From 2 choices of reacting atoms it relaxed 112 poses with the bonds half made, tried to climb from 16 of them to saddles, and drove the bonds from 10 other starts, and found 8 paths, repeats included. The choices were of these sorts: Ga(C₂H₅)₂ goes to the In atom and C₂H₅ to the N atom; Ga(C₂H₅)₂ goes to the N atom and C₂H₅ to the In atom. One of the lowest paths was then tried in DFT. Each saddle has a negative curvature in DFT, and was followed down on both sides. A lower path, or another reaction altogether, may exist. Any barrier between the gas and the path's start wasn't searched for in DFT.", "zero_point_terms": "They are harmonic, from the vibrations of 20 atoms at and around the reacting bonds, with all the others held. Each is for r²SCAN+rVV10's own states, and needn't suit a method whose value is between others. None is given for a value whose free molecule isn't wholly among those atoms.", "warnings": "The optimiser's points go through the program's interface for dynamics, which can warn of a trajectory's energy whenever the search jumps to an unrelated structure. A real change of electronic state at a given structure shows against its single point, and is then listed as a doubt."}, "known_errors": ["This sort of step missed our check against measurements. Against 3 measured activation energies of hydrides' and HCl's sticking on Si(001) and Ge(001), with zero-point terms added and the lowest of our mechanisms for each, r²SCAN+rVV10 was off by 0.33 eV on average (98% of their mean size), and too low in each. On the same structures the error was 0.26 eV (77%) in HSE06-D3(BJ), 0.21 eV (62%) in rev-vdW-DF2, 0.19 eV (57%) in RPBE. An apparent activation energy of sticking is only a rough measure of the saddle's energy from the gas.", "In 94 random steps of this kind, a second search with two to four times the tries found a path more than 0.1 eV lower, or one with no barrier, in 6, where barriers averaged 1.0 eV. Six slower ones hadn't ended, and neither search can find a mechanism that wasn't among its routes.", "On our structures, mostly of non-metals, VASP's single points repeated 133 of r²SCAN+rVV10's barriers to 0.008 eV on average (1% of their mean size), and 159 reaction energies to 0.012 eV (1%). A finer k-mesh moved such values by under 0.01 eV on average (under 1%), and by 0.17 eV at most.", "Energies are electronic ones, extrapolated to no smearing, with no zero-point, thermal or entropy terms and no spin–orbit coupling. They hold for this slab and coverage, and the slab's size wasn't varied for this case."], "reacting_bonds": {"site_and_mechanism": "Ga(C₂H₅)₂ goes to the N atom and C₂H₅ to the In atom", "bonds_to_form": ["Ga113–N6", "C114–In2"], "bonds_to_break": ["Ga113–C114"]}, "outcome": "One saddle was found on the path.", "values": [{"quantity": "barrier", "definition": "The energy of the saddle less that of the path's start.", "eV": {"r²SCAN+rVV10": 0.12, "HSE06-D3(BJ)": 0.07, "rev-vdW-DF2": 0.11, "RPBE": 0.04}, "agreement": "The slab's 3 methods with dispersion span 0.05 eV, or 42% of r²SCAN+rVV10's value.", "zero_point_term_to_add_eV": {"r²SCAN+rVV10": 0.0}}, {"quantity": "saddle's energy from the gas", "definition": "The energy of the saddle less that of the reactants apart. It's negative where the saddle lies below the gas's level.", "eV": {"r²SCAN+rVV10": -2.13, "HSE06-D3(BJ)": -2.29, "rev-vdW-DF2": -1.67, "RPBE": -0.25}, "agreement": "The slab's 3 methods with dispersion agree on the sign, and span 0.62 eV, or 29% of r²SCAN+rVV10's value. RPBE, without dispersion, has the same sign as r²SCAN+rVV10."}, {"quantity": "reverse barrier", "definition": "The energy of the saddle less that of the path's end.", "eV": {"r²SCAN+rVV10": 0.76, "HSE06-D3(BJ)": 0.78, "rev-vdW-DF2": 0.83, "RPBE": 0.88}, "agreement": "The slab's 3 methods with dispersion span 0.07 eV, or 9% of r²SCAN+rVV10's value.", "zero_point_term_to_add_eV": {"r²SCAN+rVV10": -0.04}}, {"quantity": "adsorption energy", "definition": "The energy of the path's start less that of the reactants apart. It's negative where the gas binds, before it reacts. Only places near the reacting sites were searched.", "eV": {"r²SCAN+rVV10": -2.24, "HSE06-D3(BJ)": -2.36, "rev-vdW-DF2": -1.78, "RPBE": -0.29}, "agreement": "The slab's 3 methods with dispersion agree on the sign, and span 0.58 eV, or 26% of r²SCAN+rVV10's value. RPBE, without dispersion, has the same sign as r²SCAN+rVV10."}, {"quantity": "reaction energy", "definition": "The energy of the path's end less that of the reactants apart. It's negative where the step releases energy. The product is the minimum in which this path ends, and may not be the lowest.", "eV": {"r²SCAN+rVV10": -2.89, "HSE06-D3(BJ)": -3.07, "rev-vdW-DF2": -2.51, "RPBE": -1.13}, "agreement": "The slab's 3 methods with dispersion agree on the sign, and span 0.56 eV, or 19% of r²SCAN+rVV10's value. RPBE, without dispersion, has the same sign as r²SCAN+rVV10."}, {"quantity": "reaction energy to the lowest product found", "definition": "The same equation's energy, to the lowest product of a separate search over sites and conformers, which a learned potential proposed and DFT relaxed. No path to that product was calculated. This case's series take this value. Its route or site, before it relaxed: Ga(C₂H₅)₂ goes to the In atom and C₂H₅ to the N atom. In it In2 is bonded to N22, N6, N23 and Ga113; N6 is bonded to C114, In26, In27 and In2; Ga113 is bonded to C128, C121, N14 and In2; C114 is bonded to H119, H120, N6 and C115.", "eV": {"r²SCAN+rVV10": -3.63, "HSE06-D3(BJ)": -3.84, "rev-vdW-DF2": -3.35, "RPBE": -1.72}, "agreement": "The slab's 3 methods with dispersion agree on the sign, and span 0.49 eV, or 13% of r²SCAN+rVV10's value. RPBE, without dispersion, has the same sign as r²SCAN+rVV10."}], "rate_constants": {"about": "log₁₀ of rates in s⁻¹ over one saddle at one site, by harmonic transition-state theory. Each takes its method's energies, and r²SCAN+rVV10's quantum vibrations of the atoms that the zero-point terms cover, with those under 50 cm⁻¹ raised to that. The spread is that of the methods with dispersion. It isn't the whole error, since tunnelling, other paths, anharmonic motion and the other atoms' entropy are left out. None is given where a barrier is too low for the theory, or from a molecule that the method binds by under 3kT. They haven't been checked against measurements, and aren't rates of growth or etching.", "tables": [{"of": "From the path's start over the saddle. The molecule can desorb instead, so this doesn't rank gases by how readily they react.", "rates": [{"celsius": 400, "log10_per_second": {"r²SCAN+rVV10": 11.7, "HSE06-D3(BJ)": 12.0, "rev-vdW-DF2": 11.8, "RPBE": null}, "spread_in_decades": 0.3}, {"celsius": 550, "log10_per_second": {"r²SCAN+rVV10": 11.9, "HSE06-D3(BJ)": 12.2, "rev-vdW-DF2": 11.9, "RPBE": 12.3}, "spread_in_decades": 0.3}, {"celsius": 700, "log10_per_second": {"r²SCAN+rVV10": 12.0, "HSE06-D3(BJ)": 12.2, "rev-vdW-DF2": 12.0, "RPBE": 12.4}, "spread_in_decades": 0.2}]}, {"of": "Backwards from the path's end over the saddle.", "rates": [{"celsius": 400, "log10_per_second": {"r²SCAN+rVV10": 7.2, "HSE06-D3(BJ)": 7.0, "rev-vdW-DF2": 6.6, "RPBE": 6.3}, "spread_in_decades": 0.6}, {"celsius": 550, "log10_per_second": {"r²SCAN+rVV10": 8.2, "HSE06-D3(BJ)": 8.1, "rev-vdW-DF2": 7.7, "RPBE": 7.5}, "spread_in_decades": 0.5}, {"celsius": 700, "log10_per_second": {"r²SCAN+rVV10": 8.9, "HSE06-D3(BJ)": 8.8, "rev-vdW-DF2": 8.5, "RPBE": 8.3}, "spread_in_decades": 0.4}]}]}, "states": {"about": "All of these are r²SCAN+rVV10's, unless a key names another method. An atom's number is its place in the cell, and a bonded neighbour is any atom within about 1.3 times the sum of the covalent radii, which at a saddle can be a mere contact. Energies count from the surface before the step, with any arriving gas far away. An imaginary wavenumber is from DFT's curvature along a direction that the optimiser's model gave, so its size is a lower limit. A slab's gap and edges are those of the whole thin slab at its k-points, surface states and underside included, so they aren't the material's own. Those points omit Γ, so they can overstate even the slab's gap, and serve only to compare states. Where a molecule has no bound empty level, its LUMO is a state of its box. The dipole is the whole cell's, and is positive where its positive end is on top.", "in_order": [{"state": "the surface before the step", "is": "a minimum", "bonded_neighbours_Å": {"In2": "N6 2.04, N23 2.12, N22 2.12", "N6": "In2 2.04, In27 2.11, In26 2.11"}, "bader_charges_e": {"In2": 1.42, "N6": -1.45}, "gap_eV": {"r²SCAN+rVV10": 1.18, "HSE06-D3(BJ)": 1.79}, "band_edges_from_the_vacuum_eV": {"r²SCAN+rVV10": {"highest_filled": -5.41, "lowest_empty": -4.24}, "HSE06-D3(BJ)": {"highest_filled": -5.73, "lowest_empty": -3.94}}, "dipole_e_Å": 0.52}, {"state": "the arriving gas", "is": "a molecule of GaC₆H₁₅", "lengths_Å": {"Ga113–C114": 1.97}, "bonded_neighbours_Å": {"Ga113": "C121 1.97, C114 1.97, C128 1.97", "C114": "H119 1.09, H120 1.10, C115 1.53, Ga113 1.97"}, "bader_charges_e": {"Ga113": 1.27, "C114": -0.36}, "homo_lumo_gap_eV": {"r²SCAN+rVV10": 4.66, "HSE06-D3(BJ)": 5.38}}, {"state": "the path's start", "is": "a minimum", "energy_eV": -2.24, "lengths_Å": {"Ga113–N6": 2.03, "C114–In2": 3.23, "Ga113–C114": 2.02}, "bonded_neighbours_Å": {"In2": "N6 2.09, N22 2.11, N23 2.11, H117 2.22", "N6": "Ga113 2.03, In2 2.09, In27 2.14, In26 2.15", "Ga113": "C128 2.01, C114 2.02, C121 2.04, N6 2.03", "C114": "H119 1.09, H120 1.10, C115 1.53, Ga113 2.02"}, "bader_charges_e": {"In2": 1.51, "N6": -1.54, "Ga113": 1.36, "C114": -0.33, "sum over the atoms from the gas": -0.11}, "gap_eV": {"r²SCAN+rVV10": 1.19, "HSE06-D3(BJ)": 1.82}, "dipole_e_Å": 0.54, "other_bonds_since_the_reactants": "In2–H117 formed"}, {"state": "the saddle", "is": "a saddle", "energy_eV": -2.13, "lengths_Å": {"Ga113–N6": 2.02, "C114–In2": 2.73, "Ga113–C114": 2.08}, "angles_deg": {"C114–Ga113–N6": 102, "Ga113–C114–In2": 78}, "imaginary_wavenumber_per_cm": 73, "bonded_neighbours_Å": {"In2": "N6 2.09, N22 2.11, N23 2.12, C114 2.73", "N6": "Ga113 2.02, In2 2.09, In27 2.12, In26 2.13", "Ga113": "C128 2.00, C121 2.01, C114 2.08, N6 2.02", "C114": "H119 1.10, H120 1.11, C115 1.54, Ga113 2.08, In2 2.73"}, "bader_charges_e": {"In2": 1.56, "N6": -1.56, "Ga113": 1.36, "C114": -0.42, "sum over the atoms from the gas": -0.13}, "gap_eV": {"r²SCAN+rVV10": 1.12, "HSE06-D3(BJ)": 1.79}, "dipole_e_Å": 0.46}, {"state": "the path's end", "is": "a minimum", "energy_eV": -2.89, "lengths_Å": {"Ga113–N6": 1.88, "C114–In2": 2.19, "Ga113–C114": 3.66}, "bonded_neighbours_Å": {"In2": "N22 2.18, N23 2.19, N6 2.22, C114 2.19", "N6": "Ga113 1.88, In26 2.15, In27 2.16, In2 2.22", "Ga113": "N6 1.88, C128 1.97, C121 2.00", "C114": "H120 1.09, H119 1.10, C115 1.53, In2 2.19"}, "bader_charges_e": {"In2": 1.46, "N6": -1.58, "Ga113": 1.32, "C114": -0.31, "sum over the atoms from the gas": 0.14}, "gap_eV": {"r²SCAN+rVV10": 1.23, "HSE06-D3(BJ)": 1.86}, "dipole_e_Å": 0.8}]}, "structures": {"about": "Positions in Å of the reacting groups and the atoms that hold them, with the vacuum along +z. The slab is periodic in its plane, so two bonded atoms may be printed a cell apart. The minima and saddles are r²SCAN+rVV10's.", "the path's start": "In2 5.31 2.96 14.59; N6 5.32 5.04 14.83; N22 3.55 2.12 13.79; N23 7.07 2.12 13.77; In26 3.52 5.68 13.84; In27 7.10 5.68 13.84; Ga113 5.19 5.54 16.79; C114 4.32 3.88 17.53; C115 5.22 2.65 17.60; H116 4.70 1.70 17.77; H117 5.83 2.46 16.68; H118 5.99 2.76 18.37; H119 3.93 4.07 18.53; H120 3.43 3.68 16.91; C121 3.97 7.16 17.01; C122 3.68 7.35 18.51; H123 3.04 8.21 18.71; H124 3.20 6.47 18.91; H125 4.61 7.50 19.07; H126 4.38 8.14 16.65; H127 3.04 6.99 16.46; C128 6.97 5.92 17.64; C129 7.72 7.19 17.26; H130 8.49 7.49 17.99; H131 8.26 7.00 16.31; H132 7.06 8.06 17.13; H133 6.74 5.96 18.72; H134 7.65 5.06 17.51", "the saddle": "In2 5.29 2.95 14.63; N6 5.33 5.03 14.77; N22 3.54 2.11 13.78; N23 7.05 2.12 13.80; In26 3.52 5.68 13.84; In27 7.12 5.68 13.83; Ga113 5.21 5.12 16.78; C114 4.69 3.17 17.29; C115 5.85 2.21 17.61; H116 5.52 1.29 18.09; H117 6.42 1.89 16.73; H118 6.58 2.70 18.27; H119 4.16 3.39 18.22; H120 3.91 2.64 16.72; C121 3.88 6.57 17.18; C122 3.65 6.77 18.68; H123 3.00 7.61 18.92; H124 3.19 5.88 19.12; H125 4.59 6.93 19.21; H126 4.29 7.51 16.76; H127 2.93 6.39 16.66; C128 6.97 5.54 17.64; C129 7.42 6.99 17.45; H130 8.36 7.23 17.97; H131 7.59 7.19 16.38; H132 6.67 7.71 17.79; H133 6.87 5.34 18.71; H134 7.76 4.88 17.27", "the path's end": "In2 5.32 2.80 14.98; N6 5.30 5.02 14.84; N22 3.59 2.17 13.81; N23 7.03 2.16 13.78; In26 3.52 5.65 13.81; In27 7.11 5.63 13.80; Ga113 5.40 5.81 16.54; C114 5.58 2.19 17.06; C115 7.03 1.77 17.33; H116 7.19 1.52 18.38; H117 7.31 0.89 16.74; H118 7.74 2.58 17.10; H119 5.28 3.01 17.72; H120 4.91 1.35 17.24; C121 3.90 6.98 17.14; C122 3.73 6.90 18.66; H123 2.92 7.54 19.02; H124 3.50 5.88 18.98; H125 4.64 7.20 19.18; H126 4.08 8.03 16.86; H127 2.99 6.66 16.62; C128 6.99 5.68 17.68; C129 7.83 6.96 17.56; H130 8.62 7.01 18.32; H131 8.34 6.96 16.59; H132 7.24 7.87 17.65; H133 6.66 5.54 18.72; H134 7.60 4.82 17.41"}, "run_times": ["relaxations with the learned potential PET-MAD and D3(BJ) (112 atoms): 45 s on 8 vCPUs (AMD EPYC).", "search for the step's paths with the learned potential PET-MAD and D3(BJ) (134 atoms): 3,498 s on 16 vCPUs (AMD EPYC).", "r²SCAN+rVV10 relaxation in our DFT code, with the learned potential PET-MAD choosing the steps, 7 runs (112 to 134 atoms): 90 to 693 s each on 16 vCPUs (AMD EPYC, Intel Xeon).", "r²SCAN+rVV10 single point in our DFT code, with a search for lower electronic states, 10 runs (112 to 134 atoms): 135 to 418 s each on 16 vCPUs (AMD EPYC, AMD EPYC 9755, Intel Xeon).", "r²SCAN+rVV10 relaxation of a molecule in our DFT code, with the learned potential PET-MAD choosing the steps (22 atoms): 70 s on 8 vCPUs (AMD EPYC).", "r²SCAN+rVV10 single point of a molecule in our DFT code, with a search for lower electronic states (22 atoms): 33 s on 8 vCPUs (AMD EPYC).", "r²SCAN+rVV10 search for saddles and their ends in our DFT code, with the learned potential PET-MAD choosing the steps (134 atoms): 2,781 s on 16 vCPUs (Intel Xeon).", "search for the lowest product with the learned potential PET-MAD and D3(BJ) (134 atoms): 437 s on 16 vCPUs (Intel Xeon).", "rev-vdW-DF2 single point in our DFT code, with a search for lower electronic states, 2 runs (112 to 134 atoms): 104 to 167 s each on 16 vCPUs (AMD EPYC).", "RPBE single point in our DFT code, with a search for lower electronic states, 2 runs (112 to 134 atoms): 97 to 255 s each on 16 vCPUs (AMD EPYC, AMD EPYC 9755).", "HSE06-D3(BJ) single point in our DFT code, with a search for lower electronic states, 2 runs (112 to 134 atoms): 27 to 38 s each on one H100.", "rev-vdW-DF2 single point of a molecule in our DFT code, with a search for lower electronic states (22 atoms): 21 s on 8 vCPUs (AMD EPYC).", "RPBE single point of a molecule in our DFT code, with a search for lower electronic states (22 atoms): 14 s on 8 vCPUs (AMD EPYC).", "HSE06-D3(BJ) single point of a molecule in our DFT code, with a search for lower electronic states (22 atoms): 16 s on one H200.", "rev-vdW-DF2 single points on 3 structures in our DFT code, with a search for lower electronic states (134 atoms): 1,447 s on 16 vCPUs (Intel Xeon).", "RPBE single points on 3 structures in our DFT code, with a search for lower electronic states (134 atoms): 647 s on 16 vCPUs (AMD EPYC 9755).", "HSE06-D3(BJ) single points on 3 structures in our DFT code, with a search for lower electronic states (134 atoms): 92 s on one H100.", "r²SCAN+rVV10 force constants by finite differences in our DFT code, 4 runs (112 to 134 atoms): 878 to 9,180 s each on 16 vCPUs (AMD EPYC, Intel Xeon).", "r²SCAN+rVV10 force constants by finite differences in our DFT code (22 atoms): 732 s on 8 vCPUs (AMD EPYC)."]}